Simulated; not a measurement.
{"formula": "Ni5Pt2", "space_group": "C2/c", "property": "magnetic moments under pressure", "method": {"name": "r²SCAN, from cells of slightly less and more volume with the shape and atoms relaxed, at 0 K", "program": "dft", "known_error": "In our tests of r²SCAN on three strongly magnetic metals, the net moment's fall with pressure was within 12% of the measured one in two of them, but three times too small in YFe₂, and in 29 crystals whose d ln m/d ln V was 1 or more, another meta-GGA found no magnetic order in half, and typically differed by a factor of two in the rest."}, "notes": ["The values leave out spin–orbit coupling.", "The remaining notes are on the crystal's structure and ground state.", "r²SCAN can give a metal moments that are too large, or that the real one lacks, and can choose the wrong order."], "caution": "Some of these results are doubtful; see the notes after them.", "structure": {"cell": {"a": 11.55, "b": 4.4, "c": 6.69, "beta": 92.36}, "sites": [["Ni", "4e", 0, 0.1723, 0.25], ["Ni", "8f", 0.1496, 0.169, 0.9605], ["Ni", "8f", 0.2156, 0.3291, 0.315], ["Pt", "8f", 0.0779, 0.3231, 0.6042]], "relaxed_in": "r²SCAN", "starting_structure": "a calculated one from the Alexandria database"}, "values": {"log_moment_slope_with_log_volume": 0.72, "hydrostatic_bulk_modulus_GPa": 214}, "ground_state": {"method": "r²SCAN", "program": "dft", "energy_above_hull_meV_per_atom": 54, "magnetic_order": "ferromagnetic"}, "notes_on_the_results": {"notes": ["With 2% less and more volume (steps of 0.02 in ln V), and the shape and atoms relaxed, in the same magnetic order, the pressure changes by +4.51 and −4.05 GPa, which is a bulk modulus of 214 GPa. Each 1% of volume changes a by 0.36%, b by 0.33% and c by 0.30%, and the angles too.", "The integral of the spin density's size, which is 0.79 μB per atom, changes by −1.41% when squeezed and by +1.48% when stretched, so d ln m/d ln V is 0.72. The net moment changes by −0.052 and +0.056 μB per formula unit.", "Its elastic constants didn't settle whether the structure is mechanically stable, and these results are for it with its symmetry kept.", "The remaining notes are on the crystal's structure and ground state.", "Another structure of this formula, one from Alexandria in space group C2/m, lies 37 meV per atom below the crystal."]}, "run_times": {"this_property": ["r²SCAN relaxation in a fixed cell, 7 runs (14 atoms, 576 k-points, spin-polarised): from 88 s (2 steps) to 2.6 min (4 steps) on 16 vCPUs (Intel Xeon), summing to 14 min."]}}